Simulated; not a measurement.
{"formula": "Ba2Ga2As2P", "space_group": "C2/m", "property": "plasma frequency and Fermi velocity", "method": {"name": "r²SCAN+rVV10", "program": "The DFT code and BoltzTraP2 26.3.1", "known_error": "In our tests on 28 metals, its plasma frequencies missed the measured ones by 13% in the median and were mostly too high, most of all in the magnets Fe and FeSn, at 1.7 and 2.6 times the measured."}, "notes": ["BoltzTraP2 interpolated the bands from 768 irreducible k-points. The sums over the Fermi surface are at 300 K, without spin–orbit coupling. The plasma frequency is Drude's, unscreened. All electrons are taken to have one mean free path λ, which isn't calculated. Correlations that make electrons heavier are left out."], "caution": "Some of these results are doubtful; see the notes after them.", "structure": {"cell": {"a": 13.03, "b": 4.561, "c": 7.692, "beta": 125.08}, "sites": [["Ba", "4i", 0.4436, 0, 0.6789], ["Ga", "4i", 0.2057, 0, 0.0864], ["As", "4i", 0.1916, 0, 0.7392], ["P", "2a", 0, 0, 0]], "relaxed_in": "r²SCAN+rVV10", "starting_structure": "a calculated one from the Alexandria database"}, "values": {"plasma_frequency_eV": 3.03, "rms_fermi_velocity_1e5_m_per_s": 7.98, "resistivity_times_mean_free_path_1e-16_ohm_m2": 46.5, "lowest_plasma_frequency_eV": 0.8, "highest_plasma_frequency_eV": 5.02, "resistivity_times_mean_free_path_along_best_axis_1e-16_ohm_m2": 17.9, "resistivity_times_mean_free_path_along_worst_axis_1e-16_ohm_m2": 363}, "ground_state": {"method": "r²SCAN+rVV10", "program": "dft", "energy_above_hull_meV_per_atom": 112, "magnetic_order": "none"}, "notes_on_the_results": {"notes": ["The plasma frequency is 5.02 eV along b, 1.28 along a and 0.80 normal to the ab plane, with a root mean square of 3.03. On their own k-mesh, these sums have 0.15 states per eV and atom at the Fermi level.", "The resistivity times λ is 17.9 × 10⁻¹⁶ Ω m² along b, 171 along a and 363 normal to the ab plane, with a harmonic mean of 46.5.", "Its free electrons move almost only along one direction. Such a metal often opens a gap by a Peierls distortion, which needs a larger cell or less symmetry than the relaxation allows."]}, "run_times": {"this_property": ["r²SCAN+rVV10 single point with band energies, 5 runs (7 atoms, 240 k-points): from 11 s (bands at 328 k-points) to 17 s (bands at 320 k-points) on 16 vCPUs, summing to 68 s.", "BoltzTraP2, band interpolation and Boltzmann transport, 3 runs (7 atoms, 3 bands): from 3 s (106 irreducible k-points) to 4 s (768 irreducible k-points) on 4 vCPUs (AMD EPYC), summing to 11 s.", "Together these used 19 vCPU-minutes."]}}